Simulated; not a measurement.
{"formula": "CaZn2F6", "space_group": "P-31m", "property": "lattice thermal conductivity", "of": {"temperature_K": 600}, "method": {"name": "the phonons' Boltzmann equation with three-phonon, four-phonon and isotope scattering, and wave-like tunnelling between branches, on forces from r²SCAN", "program": "The DFT code, phono3py 4.13 and FourPhonon 1.3, with our own scripts for the force constants", "known_error": "In our tests near 300 K, some in PBEsol, crystals that were too anharmonic for this method or had imaginary modes came out at 0.3 to 4 times the measured value."}, "notes": ["The crystal is taken as perfectly ordered, and any mixing of its elements on one kind of site, as in a solid solution, would usually lower the conductivity, and greatly if their masses differ widely.", "Wavevectors q are in the reciprocal axes of the conventional cell.", "The remaining notes are on the crystal's structure and ground state.", "The gap of a halide in r²SCAN is typically 25 to 35% too narrow, by our tests."], "caution": "Some of these results are doubtful; see the notes after them.", "structure": {"cell": {"a": 5.25, "c": 4.883}, "sites": [["Ca", "1a", 0, 0, 0], ["Zn", "2d", "1/3", "2/3", 0.5], ["F", "6k", 0.3516, 0, 0.2746]], "relaxed_in": "r²SCAN", "starting_structure": "a calculated one from the Alexandria database"}, "values": {"conductivity_W_per_m_K": null}, "ground_state": {"method": "r²SCAN", "program": "dft", "energy_above_hull_meV_per_atom": 17, "magnetic_order": "none"}, "notes_on_the_results": {"notes": ["The conductivity isn't settled, since in displacements as large as thermal motion's at 600 K the cubic forces are 33.3% of the harmonic ones, and we trust force constants of the lattice at rest only up to 30%. Its phonons' widths are on average 7.4% of their frequencies. The fitted force constants give no imaginary phonon.", "The solution itself came to 2.69 W/(m K), as a mean over directions. That and the figures below may be far off, and count as no values. In our tests, crystals that were too anharmonic mostly came out at 0.4 to 0.9 times their measured conductivities, but CuI at 4 times. The force constants were fitted to the forces in 100 randomly displaced supercells, with Born charges found by perturbation theory with r²SCAN.", "By direction, the solution came to 2.95 W/(m K) in the plane of a and b, and 2.16 along c.", "The heat capacity is 3.08 MJ/(m³ K). In displacements as large as classical thermal motion's, the cubic forces are 33% of the harmonic ones. The strongest bonds set that figure, which says little of a loosely held atom. Over all the modes, most of which carry little heat, the phonons' widths are on average 7.4% of their frequencies. Four-phonon collisions make 16% of the scattering of those that carry the heat.", "Half of the heat is carried by phonons below 63 cm⁻¹, and nine tenths below 201, in a spectrum that reaches 491. Half is carried by free paths of over 8.3 nm, in modes that hold 1.1% of the heat capacity. Half is carried by phonons that are faster than 2.5 km/s, and half by those that live longer than 2.8 ps. These medians follow whichever modes still carry the heat, so more scattering can raise them.", "By frequency, in steps of 50 cm⁻¹ from zero, the shares of the heat are 38, 31, 12, 9, 5 and 3%, with 3% above 300. By branch, counted from the lowest at each wavevector, the first 6 carry 25, 22, 22, 5, 2 and 2%, and the other 21 together 22%.", "These are the 8 modes with the largest shares of the heat on this mesh of 1,331 wavevectors, each with its number of equivalent wavevectors, its frequency, speed and lifetime, and their joint share: branch 3 at q = (1/11, 0, 0), ×6, 38 cm⁻¹, 5.6 km/s, 14 ps, 6.3%; branch 1 at q = (1/11, 0, 1/11), ×12, 21 cm⁻¹, 2.5 km/s, 29 ps, 4.5%; branch 2 at q = (1/11, 0, 1/11), ×12, 27 cm⁻¹, 3.5 km/s, 13 ps, 3.8%; branch 3 at q = (1/11, 0, 1/11), ×12, 51 cm⁻¹, 5.3 km/s, 4.9 ps, 3.5%; branch 2 at q = (1/11, 0, 0), ×6, 23 cm⁻¹, 3.4 km/s, 16 ps, 2.7%; branch 1 at q = (1/11, 0, 0), ×6, 16 cm⁻¹, 2.4 km/s, 30 ps, 2.5%; branch 3 at q = (0, 0, 1/11), ×2, 29 cm⁻¹, 4.6 km/s, 20 ps, 2.0%; branch 1 at q = (1/11, 0, 2/11), ×12, 33 cm⁻¹, 2.8 km/s, 9.5 ps, 1.5%. The modes nearest Γ also stand for the longer waves that the mesh misses, so their shares, and those of the lowest frequencies, depend on the mesh. The four-phonon rates are sampled at random, so the lifetime and share of a mode that is scattered mostly that way can be far off.", "It would be 15% higher without four-phonon scattering, the same with one isotope of each element, and the same by relaxation times. Tunnelling between modes gives 25% of it, or 0.66 W/(m K), which is left out of the shares of the heat above. Our own correction for the longest sound waves, which phono3py's mesh samples poorly, gives 9% of the conductivity. In grains of 100 nm, whose walls scatter every phonon, it is 2.34 W/(m K), or 87% as much. That includes 0.66 W/(m K) of tunnelling, which was calculated again with the walls' scattering added to the modes' widths. Of the heat in those grains, tunnelling aside, half is carried below 70 cm⁻¹ and nine tenths below 214, and the lowest three branches carry 64%. With tunnelling, the conductivity within such a grain is 2.57 W/(m K) along a, 2.57 along b and 1.88 along c. Tunnelling isn't calculated again for the mean values without four-phonon scattering and with one isotope of each element, but is held at 0.66 W/(m K).", "By the fitted force constants, the lowest optical mode at Γ is 105 cm⁻¹, moving the atoms mostly along c, with 89% of its kinetic energy on Zn and 11% on F; and the lowest mode of the waves that double the cell, at L, is 49 cm⁻¹, with 50% of its kinetic energy on Zn, 26% on Ca and 24% on F. A mode can be low because its atoms are heavy, so these shares needn't show which atom is held most loosely.", "At 600 K its phonons are strongly damped. Heat then also shifts their frequencies, which is left out, and can change the value by a third or more.", "A separate calculation of its harmonic spectrum, by frozen waves, found no imaginary mode at its own wavevectors."]}, "run_times": {"this_property": ["Drawing of randomly displaced supercells: 1 s on 4 vCPUs (Intel Xeon).", "r²SCAN single point, 90 runs: from 8 s (27 atoms, 9 k-points) to 21 s (45 atoms, 2×2×2 k-mesh) on 4 vCPUs (AMD EPYC), summing to 22 min.", "r²SCAN single point, 14 runs (45 atoms, 12 k-points): 5 to 11 s each on 16 vCPUs (AMD EPYC), summing to 2.0 min.", "r²SCAN DFPT permittivity and Born charges with their ground state (9 atoms, 96 k-points, further k-points of its own for the field's response): 16 s on 4 vCPUs (AMD EPYC).", "phono3py and FourPhonon, phonon Boltzmann transport with three-phonon scattering and randomly sampled four-phonon processes, after a fit of force constants to given forces (9 atoms, 1,331 three-phonon q-points): 4.7 min on 16 vCPUs (AMD EPYC).", "Together these used 3.3 vCPU-hours."]}}